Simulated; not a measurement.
{"formula": "Na2Zn(SeO4)2·2H2O", "space_group": "P-1", "property": "phonon spectrum", "method": {"name": "harmonic phonons by finite displacements in r²SCAN", "program": "The DFT code for the forces and phonopy 4.13 for the interpolation, with our own scripts for the force constants and sums", "known_error": "In our tests of r²SCAN on insulators without moments, the highest optical frequency at Γ, without any longitudinal shift, was typically 1.3% from the measured one (91 crystals) and the entropy at 298 K 1.2% (62), with nine in ten within about 6 and 4%, but one soft polar mode was 30% too low."}, "notes": ["The force constants are from frozen waves at 8 distinct wavevectors, on a superlattice that is at least 11 Å across.", "The LO–TO splitting is from Born charges and ε∞ found by perturbation theory with r²SCAN.", "The optical frequencies at Γ are without the shift of the longitudinal modes.", "The sums over the modes are given whether or not the crystal survives to each temperature, and leave out anharmonicity and thermal expansion.", "An instability between the calculated wavevectors could be missed, as could a weak one to a uniform strain.", "The Debye temperature is that of a Debye spectrum with the same mean frequency, and can lie far from the usual one, which rests on the sound waves.", "The dispersion's lines are in the reciprocal axes of the conventional cell, and run from Γ up to the wave that doubles the primitive cell. A point with * is interpolated, which is least sure for the lowest branches, and can make a real mode imaginary. At ζ = 0 the longitudinal modes have their shift for that direction.", "Wavevectors q are in the reciprocal axes of the conventional cell.", "The remaining notes are on the crystal's structure and ground state.", "The gap in r²SCAN is typically 20 to 30% too narrow, by our tests."], "structure": {"cell": {"a": 5.543, "b": 5.935, "c": 7.137, "alpha": 108.23, "beta": 98.67, "gamma": 107.84}, "sites": [["Na", "2i", 0.3435, 0.7195, 0.25], ["Zn", "1a", 0, 0, 0], ["H", "2i", 0.0805, 0.1536, 0.7026], ["H", "2i", 0.1407, 0.124, 0.3893], ["Se", "2i", 0.3291, 0.6639, 0.7597], ["O", "2i", 0.0713, 0.9599, 0.271], ["O", "2i", 0.0819, 0.6595, 0.8664], ["O", "2i", 0.2847, 0.3635, 0.6277], ["O", "2i", 0.3486, 0.8297, 0.6155], ["O", "2i", 0.3994, 0.229, 0.0509]], "relaxed_in": "r²SCAN", "starting_structure": "a measured one from the Crystallography Open Database"}, "values": {"has_imaginary_modes": false, "highest_frequency_cm-1": 3443, "optical_frequencies_at_gamma_cm-1": [83, 84, 86, 101, 113, 125, 133, 134, 138, 146, 155, 156, 160, 181, 195, 196, 217, 233, 254, 268, 272, 285, 336, 342, 347, 364, 378, 404, 408, 421, 428, 433, 446, 458, 663, 664, 771, 794, 809, 812, 821, 832, 845, 846, 857, 906, 917, 929, 1637, 1711, 3244, 3259, 3367, 3379], "highest_longitudinal_frequency_at_gamma_cm-1": 3443, "frequencies_at_zone_boundary_cm-1": {"q = (0, 1/2, 0)": [42, 73, 83, 91, 94, 100, 108, 110, 125, 132, 132, 140, 149, 150, 165, 168, 168, 195, 201, 203, 218, 252, 257, 278, 286, 335, 344, 347, 370, 382, 414, 415, 426, 426, 440, 453, 472, 660, 669, 783, 790, 803, 817, 828, 829, 852, 858, 883, 915, 923, 937, 1637, 1711, 3252, 3267, 3388, 3399], "q = (0, 1/2, 1/2)": [43, 62, 90, 97, 97, 102, 113, 115, 122, 127, 130, 140, 143, 153, 159, 166, 168, 186, 201, 208, 222, 262, 267, 281, 284, 336, 336, 353, 363, 392, 400, 410, 414, 443, 449, 454, 466, 664, 664, 771, 799, 817, 828, 833, 837, 841, 856, 874, 901, 915, 953, 1636, 1710, 3247, 3292, 3368, 3388], "q = (0, 0, 1/2)": [47, 53, 67, 74, 89, 100, 101, 117, 119, 129, 137, 148, 153, 157, 162, 166, 172, 201, 202, 225, 233, 254, 268, 275, 281, 336, 337, 350, 371, 382, 404, 408, 415, 430, 444, 450, 461, 665, 666, 782, 788, 811, 812, 831, 836, 852, 860, 885, 905, 925, 925, 1642, 1712, 3244, 3260, 3370, 3413], "q = (1/2, 1/2, 0)": [72, 74, 79, 84, 100, 105, 111, 120, 121, 135, 138, 142, 146, 149, 158, 159, 180, 193, 207, 216, 224, 251, 272, 276, 286, 334, 336, 357, 372, 390, 408, 410, 420, 436, 437, 440, 458, 664, 666, 772, 812, 822, 824, 832, 837, 848, 851, 876, 909, 918, 940, 1638, 1714, 3248, 3260, 3373, 3384], "q = (1/2, 0, 0)": [75, 79, 88, 93, 103, 107, 115, 119, 123, 129, 138, 140, 148, 152, 160, 161, 177, 191, 192, 206, 224, 251, 259, 281, 292, 335, 342, 344, 357, 400, 405, 415, 427, 428, 439, 449, 471, 666, 670, 783, 784, 817, 822, 828, 842, 851, 856, 887, 910, 915, 928, 1638, 1715, 3246, 3272, 3372, 3392], "q = (1/2, 0, 1/2)": [81, 83, 88, 90, 98, 103, 116, 123, 128, 130, 137, 145, 146, 162, 167, 172, 179, 192, 194, 203, 221, 249, 253, 285, 285, 332, 338, 354, 355, 395, 402, 413, 421, 438, 443, 457, 464, 667, 673, 770, 795, 806, 818, 829, 833, 848, 878, 878, 905, 910, 932, 1639, 1714, 3247, 3274, 3370, 3385], "q = (1/2, 1/2, 1/2)": [81, 83, 88, 90, 95, 106, 111, 114, 120, 130, 139, 139, 144, 152, 158, 160, 189, 205, 211, 215, 222, 256, 263, 278, 279, 332, 350, 361, 368, 390, 402, 406, 420, 423, 436, 448, 463, 664, 666, 785, 794, 811, 822, 827, 831, 850, 869, 881, 901, 912, 945, 1640, 1713, 3245, 3265, 3371, 3385]}, "dispersion_cm-1": {"(ζ, 0, 0)": {"ζ = 0": [0, 0, 0, 83, 84, 86, 101, 113, 125, 133, 134, 137, 148, 155, 156, 176, 189, 195, 206, 217, 239, 254, 272, 272, 289, 341, 343, 347, 366, 378, 407, 421, 428, 432, 433, 446, 461, 663, 675, 771, 802, 809, 816, 832, 845, 846, 857, 887, 908, 917, 931, 1637, 1711, 3244, 3272, 3367, 3395], "ζ = 1/4*": [36, 45, 81, 89, 100, 101, 108, 116, 122, 126, 132, 137, 142, 152, 164, 172, 186, 190, 207, 211, 225, 252, 265, 278, 290, 337, 343, 348, 357, 392, 405, 419, 422, 436, 439, 446, 466, 664, 673, 775, 793, 813, 820, 832, 843, 850, 855, 888, 904, 922, 927, 1638, 1713, 3245, 3272, 3369, 3394], "ζ = 1/2": [75, 79, 88, 93, 103, 107, 115, 119, 123, 129, 138, 140, 148, 152, 160, 161, 177, 191, 192, 206, 224, 251, 259, 281, 292, 335, 342, 344, 357, 400, 405, 415, 427, 428, 439, 449, 471, 666, 670, 783, 784, 817, 822, 828, 842, 851, 856, 887, 910, 915, 928, 1638, 1715, 3246, 3272, 3372, 3392]}, "(0, ζ, 0)": {"ζ = 0": [0, 0, 0, 83, 84, 89, 101, 113, 132, 133, 137, 144, 150, 155, 156, 168, 186, 195, 196, 217, 233, 254, 272, 276, 295, 339, 343, 347, 365, 378, 405, 417, 428, 433, 444, 446, 467, 663, 672, 771, 800, 809, 813, 832, 844, 846, 857, 883, 907, 917, 944, 1638, 1711, 3244, 3273, 3367, 3438], "ζ = 1/4*": [36, 46, 70, 80, 91, 100, 103, 113, 121, 128, 131, 136, 150, 155, 160, 171, 177, 194, 202, 215, 221, 254, 269, 278, 286, 334, 344, 351, 365, 384, 405, 414, 428, 431, 439, 456, 467, 661, 670, 774, 797, 805, 817, 830, 835, 851, 857, 883, 911, 919, 941, 1637, 1711, 3247, 3271, 3374, 3423], "ζ = 1/2": [42, 73, 83, 91, 94, 100, 108, 110, 125, 132, 132, 140, 149, 150, 165, 168, 168, 195, 201, 203, 218, 252, 257, 278, 286, 335, 344, 347, 370, 382, 414, 415, 426, 426, 440, 453, 472, 660, 669, 783, 790, 803, 817, 828, 829, 852, 858, 883, 915, 923, 937, 1637, 1711, 3252, 3267, 3388, 3399]}, "(0, 0, ζ)": {"ζ = 0": [0, 0, 0, 83, 84, 89, 101, 115, 125, 133, 137, 137, 155, 156, 158, 179, 181, 195, 208, 217, 233, 254, 272, 272, 285, 337, 343, 347, 370, 378, 405, 415, 428, 433, 438, 446, 458, 663, 665, 771, 796, 809, 813, 832, 839, 846, 857, 885, 907, 917, 937, 1642, 1711, 3244, 3262, 3367, 3413], "ζ = 1/4*": [31, 34, 59, 76, 80, 89, 110, 115, 121, 130, 137, 140, 154, 157, 160, 173, 178, 200, 204, 221, 233, 254, 270, 274, 284, 335, 344, 347, 369, 380, 404, 414, 420, 430, 442, 447, 460, 664, 666, 775, 793, 810, 813, 831, 837, 851, 857, 885, 906, 918, 933, 1642, 1712, 3244, 3261, 3368, 3413], "ζ = 1/2": [47, 53, 67, 74, 89, 100, 101, 117, 119, 129, 137, 148, 153, 157, 162, 166, 172, 201, 202, 225, 233, 254, 268, 275, 281, 336, 337, 350, 371, 382, 404, 408, 415, 430, 444, 450, 461, 665, 666, 782, 788, 811, 812, 831, 836, 852, 860, 885, 905, 925, 925, 1642, 1712, 3244, 3260, 3370, 3413]}}, "density_of_states": {"bin_width_cm-1": 200, "percent_of_modes": [32, 21, 12, 6, 18, 0, 0, 0, 4, 0, 0, 0, 0, 0, 0, 0, 7, 0]}, "mean_frequency_cm-1": 648, "mean_frequency_by_element_cm-1": {"Na": 159, "Zn": 160, "H": 1690, "Se": 334, "O": 441}, "debye_temperature_of_the_mean_frequency_K": 1244, "widest_gap_cm-1": 1529, "branch_groups": [{"branches": 25, "range_cm-1": [0, 304], "kinetic_energy_percent": {"O": 49, "Na": 24, "Se": 14, "Zn": 11}}, {"branches": 12, "range_cm-1": [330, 473], "kinetic_energy_percent": {"O": 85}}, {"branches": 2, "range_cm-1": [660, 678], "kinetic_energy_percent": {"H": 90}}, {"branches": 12, "range_cm-1": [770, 957], "kinetic_energy_percent": {"O": 58, "H": 32, "Se": 11}}, {"branches": 1, "range_cm-1": [1636, 1644], "kinetic_energy_percent": {"H": 94}}, {"branches": 1, "range_cm-1": [1710, 1715], "kinetic_energy_percent": {"H": 94}}, {"branches": 2, "range_cm-1": [3244, 3302], "kinetic_energy_percent": {"H": 94}}, {"branches": 2, "range_cm-1": [3365, 3443], "kinetic_energy_percent": {"H": 94}}], "zero_point_energy_meV_per_atom": 120.6, "vibrational_free_energy_meV_per_atom": {"50 K": 120, "100 K": 119, "200 K": 109, "298 K": 93, "600 K": 14, "1000 K": -140}, "vibrational_entropy_J_per_K_mol_atoms": {"50 K": 1.5, "100 K": 5.3, "200 K": 12.5, "298 K": 18.4, "600 K": 31.3, "1000 K": 42.2}, "isochoric_heat_capacity_J_per_K_mol_atoms": {"50 K": 3.4, "100 K": 7.8, "200 K": 13.1, "298 K": 16.2, "600 K": 20.4, "1000 K": 22.3}, "isochoric_specific_heat_at_298_K_J_per_g_K": 0.708, "mean_on_site_force_constant_N_per_m": {"Na": 41, "Zn": 143, "H": 249, "Se": 946, "O": 320}, "rms_displacement_along_one_axis_at_298_K_Å": {"Na": 0.146, "Zn": 0.106, "H": 0.165, "Se": 0.092, "O": 0.12}, "rms_displacement_along_one_axis_at_0_K_Å": {"Na": 0.074, "Zn": 0.047, "H": 0.133, "Se": 0.038, "O": 0.065}, "rms_displacement_by_axis_at_298_K_Å": {"Na": {"a": 0.129, "b": 0.135, "c": 0.163}, "Zn": {"a": 0.107, "b": 0.109, "c": 0.099}, "H": {"a": 0.178, "b": 0.175, "c": 0.154}, "Se": {"a": 0.087, "b": 0.095, "c": 0.092}, "O": {"a": 0.119, "b": 0.121, "c": 0.118}}}, "ground_state": {"method": "r²SCAN", "program": "dft", "energy_above_hull_meV_per_atom": 0, "magnetic_order": "none"}, "notes_on_the_results": {"notes": ["The zone's boundary is listed only where a wave doubles the cell. The softest mode there has 42% of its kinetic energy on O, 28% on Se and 23% on Zn. O moves furthest."]}, "run_times": {"this_property": ["r²SCAN single point, 61 runs (19 atoms, 4×4×4 k-mesh): 17 to 36 s each on 4 vCPUs (AMD EPYC), summing to 24 min.", "r²SCAN single point, 218 runs (38 atoms, 32 k-points): 11 to 23 s each on 16 vCPUs, summing to 55 min.", "r²SCAN DFPT permittivity and Born charges with their ground state (19 atoms, 48 k-points, further k-points of its own for the field's response): 13 s on 16 vCPUs (Intel Xeon).", "phonopy, phonon spectrum and thermal properties from given force constants (19 atoms): 11 s on 4 vCPUs (AMD EPYC).", "phonopy, phonon density of states from given force constants (19 atoms): 5 s on 4 vCPUs (AMD EPYC).", "phonopy, phonon dispersion from given force constants (19 atoms): 2 s on 4 vCPUs (AMD EPYC).", "Together these used 16 vCPU-hours."]}}